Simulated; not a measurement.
{"material": "amorphous Hf₅₂Al₃₆Si₁₂ oxide", "family": "amorphous high-κ oxides", "design": {"base": "Hf", "second": "Si", "second_percent": 12, "third": "Al", "third_percent": 36, "fourth": null, "fourth_percent": 0, "nitrogen": 0}, "nominal_atomic_percent": {"Al": 12.77, "Hf": 18.44, "O": 64.54, "Si": 4.26}, "method": "One cell of this glass, which learned potentials quenched from the melt and DFT then relaxed. One cell's values scatter about the glass's. Springs kept the hot anions from pairing. So fast a quench leaves more disorder than a real glass has, and the composition may really crystallise or unmix. VASP then calculated the cells in r²SCAN+rVV10 at one k-point, without spin. A cell counts as relaxed if no force is over 0.15 eV/Å. A learned potential proposes how the ions follow a strain or a field, and directions in which it slides are pinned. That can leave one cell's modulus a fifth too high. The moduli are Voigt's averages, an upper bound. Neighbours are counted within 1.32 times the cation's usual distance to its three nearest anions, and their means are over the cations. The mean bond length averages each kind of bond's median. The formation energy is from the elements' crystals and molecules, whose runs had their own cutoff and k-meshes, with no correction. The electrons' responses are plain r²SCAN's. The spectrum is of independent electrons on a finer mesh, with the empty bands raised by HSE06's shift. Tauc's line is fitted where α is 30,000 to 200,000 per cm, and no gap is given where it ends well below the cells' lowest transitions. The index is at 633 nm, from ε∞ in a finite field, with that spectrum's dispersion.", "check_against_measurements": {"summary": "Against measurements on dense films and bulk glasses of oxides and oxynitrides, this method's mean error, and its root-mean-square error in a change, were: density 1% low and 5% (45 cases); Young's modulus 18% low and 21% (29 cases); index 1% high and 3% (34 cases); dielectric constant κ 3% low and 37% (76 cases); Tauc gap 13% low and 23% (31 cases, and 1 with no value). Over amorphous materials of all sorts, they were 1% high and 2% for 50 bond lengths, and 1% high and 13% for 53 coordination numbers. No formation energy or thermal conductivity was compared.", "properties": {"density": {"bar": "met", "least_change_taken_as_resolved": "12%"}, "Young's modulus": {"bar": "missed, with an error in a change of 21% (23% among films), against a bar of 11% and 64% for predicting no change", "least_change_taken_as_resolved": "26%"}, "refractive index": {"bar": "missed, with an error in a change of 4.1% among films, against a bar of 3.5% and 19% for predicting no change", "least_change_taken_as_resolved": "7%"}, "dielectric constant κ": {"bar": "missed, with an error in a change of 37% (45% among films), against a bar of 15% and 90% for predicting no change", "least_change_taken_as_resolved": "57%"}, "Tauc gap": {"bar": "missed, with an error in a change of 23%, against a bar of 9% and 39% for predicting no change", "least_change_taken_as_resolved": "26%"}, "mean bond length": {"bar": "missed, with an error in a change of 2.7% among films, against a bar of 2% and 22% for predicting no change", "least_change_taken_as_resolved": "4%"}, "mean coordination number": {"bar": "missed, with an error in a change of 13% (15% among films), against a bar of 10% and 69% for predicting no change", "least_change_taken_as_resolved": "17%"}}}, "atoms_in_the_cell": {"Al": 12, "Hf": 18, "O": 62, "Si": 4}, "density_g_per_cm3": 6.574, "youngs_modulus_gpa": 137.501, "mean_coordination": 5.441, "mean_bond_length_angstrom": 1.974, "formation_energy_ev_per_atom": -3.455, "static_dielectric_constant": 11.867, "refractive_index": 1.876, "tauc_gap_ev": 5.829, "bulk_modulus_gpa": 109.322, "shear_modulus_gpa": 53.28, "electronic_dielectric_constant": 3.438, "hse06_gap_between_levels_at_gamma_ev": 5.643, "failures": [], "structure_from_the_learned_potential": {"cubic_cell_side_angstrom": 10.579, "positions_angstrom": {"Al": [[9.373, 5.051, 9.717], [5.612, 5.271, 3.373], [1.393, 5.499, 5.462], [8.926, 1.693, 5.276], [5.551, 10.008, 0.87], [0.227, 0.086, 6.633], [6.663, 3.073, 4.452], [5.712, 8.416, 5.145], [8.66, 2.316, 10.241], [5.336, 5.967, 6.069], [7.374, 10.23, 7.339], [8.375, 9.981, 10.374]], "Hf": [[10.163, 8.386, 8.53], [8.698, 8.447, 5.523], [2.946, 3.578, 9.52], [9.623, 6.68, 3.068], [3.278, 7.324, 7.846], [0.149, 3.235, 7.769], [0.933, 0.354, 10.205], [3.733, 3.403, 6.271], [4.097, 5.834, 0.838], [7.039, 7.071, 0.526], [8.582, 5.295, 6.431], [1.266, 8.361, 4.778], [5.787, 2.366, 1.04], [4.266, 0.559, 8.462], [2.818, 3.417, 2.874], [1.27, 6.26, 10.36], [6.137, 4.62, 9.053], [3.234, 0.575, 4.718]], "O": [[8.359, 9.603, 8.63], [9.335, 3.736, 0.538], [9.939, 6.731, 9.752], [0.007, 4.801, 6.312], [3.787, 9.25, 8.402], [2.188, 9.835, 0.721], [6.062, 0.646, 7.712], [6.896, 9.084, 0.235], [5.534, 4.318, 5.107], [8.555, 7.454, 1.668], [6.651, 5.451, 7.205], [4.647, 7.685, 6.372], [6.915, 8.802, 6.417], [9.042, 4.708, 3.038], [2.129, 3.477, 7.604], [0.641, 4.511, 9.448], [10.472, 1.837, 6.335], [4.847, 4.037, 0.059], [1.622, 10.287, 5.523], [6.368, 3.571, 2.773], [9.7, 1.384, 3.743], [10.039, 8.583, 3.916], [1.859, 1.408, 3.406], [3.511, 1.282, 6.605], [3.062, 5.804, 9.408], [5.403, 6.466, 9.853], [4.05, 2.376, 4.391], [2.543, 9.015, 3.299], [5.917, 6.173, 1.846], [0.171, 1.138, 1.298], [3.95, 2.327, 1.727], [8.983, 7.13, 7.226], [4.979, 10.03, 4.543], [3.939, 5.099, 2.823], [0.142, 5.697, 1.489], [4.499, 8.792, 1.489], [2.537, 1.606, 9.566], [5.789, 6.716, 4.472], [8.74, 0.109, 6.182], [0.661, 10.279, 8.279], [8.922, 4.213, 8.2], [7.997, 0.95, 0.468], [7.024, 3.011, 9.956], [1.969, 7.05, 6.235], [8.488, 6.56, 4.782], [1.491, 7.7, 8.879], [6.015, 0.465, 2.271], [7.187, 9.189, 3.979], [5.118, 0.749, 10.399], [10.051, 9.428, 10.415], [4.627, 3.218, 8.269], [0.89, 6.439, 4.048], [2.526, 7.24, 1.191], [6.991, 1.315, 4.525], [10.484, 8.851, 6.421], [3.929, 5.376, 6.932], [0.618, 3.291, 2.545], [7.709, 5.543, 10.044], [8.133, 3.324, 5.463], [2.365, 4.161, 4.909], [2.459, 4.468, 0.836], [10.061, 1.911, 9.241]], "Si": [[10.051, 4.267, 1.895], [6.394, 10.579, 3.776], [2.891, 8.788, 1.692], [0.361, 1.62, 2.794]]}}, "structure_relaxed_by_dft": {"cubic_cell_side_angstrom": 10.544, "positions_angstrom": {"Al": [[9.323, 5.022, 9.679], [5.615, 5.258, 3.347], [1.393, 5.479, 5.451], [8.889, 1.685, 5.263], [5.525, 9.974, 0.853], [0.225, 0.084, 6.602], [6.631, 3.052, 4.434], [5.691, 8.383, 5.124], [8.611, 2.303, 10.188], [5.327, 5.946, 6.046], [7.35, 10.196, 7.328], [8.36, 9.948, 10.357]], "Hf": [[10.141, 8.349, 8.499], [8.671, 8.426, 5.508], [2.929, 3.559, 9.518], [9.579, 6.68, 3.051], [3.309, 7.285, 7.872], [0.161, 3.22, 7.745], [0.933, 0.355, 10.168], [3.736, 3.373, 6.259], [4.078, 5.835, 0.845], [7.008, 7.058, 0.482], [8.565, 5.275, 6.396], [1.276, 8.324, 4.786], [5.766, 2.368, 1.021], [4.254, 0.592, 8.429], [2.799, 3.425, 2.851], [1.248, 6.233, 10.342], [6.076, 4.617, 8.987], [3.225, 0.569, 4.68]], "O": [[8.346, 9.571, 8.607], [9.281, 3.719, 0.529], [9.887, 6.7, 9.716], [0.015, 4.773, 6.29], [3.797, 9.231, 8.392], [2.191, 9.822, 0.744], [6.058, 0.68, 7.67], [6.867, 9.066, 0.209], [5.512, 4.304, 5.089], [8.515, 7.446, 1.64], [6.653, 5.441, 7.166], [4.623, 7.648, 6.345], [6.884, 8.776, 6.4], [8.964, 4.699, 3.032], [2.134, 3.491, 7.588], [0.634, 4.478, 9.435], [10.441, 1.833, 6.307], [4.823, 4.05, 0.056], [1.608, 10.264, 5.491], [6.34, 3.552, 2.753], [9.659, 1.363, 3.732], [10.018, 8.557, 3.899], [1.854, 1.417, 3.388], [3.485, 1.275, 6.574], [3.041, 5.762, 9.412], [5.351, 6.493, 9.774], [4.062, 2.359, 4.361], [2.563, 8.999, 3.312], [5.912, 6.141, 1.812], [0.164, 1.161, 1.279], [3.916, 2.329, 1.69], [8.96, 7.107, 7.2], [4.972, 9.994, 4.524], [3.939, 5.093, 2.816], [0.116, 5.678, 1.492], [4.496, 8.731, 1.475], [2.518, 1.586, 9.52], [5.78, 6.694, 4.445], [8.728, 0.095, 6.169], [0.665, 10.242, 8.247], [8.901, 4.182, 8.163], [7.957, 0.952, 0.482], [6.983, 3.006, 9.895], [1.995, 7.003, 6.23], [8.452, 6.538, 4.76], [1.504, 7.666, 8.859], [5.984, 0.461, 2.255], [7.183, 9.152, 3.959], [5.093, 0.758, 10.358], [10.034, 9.387, 10.394], [4.6, 3.131, 8.268], [0.881, 6.413, 4.039], [2.484, 7.223, 1.211], [6.982, 1.303, 4.515], [10.47, 8.805, 6.401], [3.992, 5.332, 7.007], [0.593, 3.294, 2.555], [7.655, 5.517, 9.977], [8.1, 3.317, 5.45], [2.385, 4.155, 4.905], [2.43, 4.464, 0.869], [10.018, 1.887, 9.204]], "Si": [[9.98, 4.252, 1.895], [6.381, 10.538, 3.755], [2.886, 8.759, 1.703], [0.354, 1.62, 2.784]]}}, "run_times": ["melt and quench on the learned potential PET-MAD-S 1.6 (with VASP's single points, to correct its pressure), 6 runs (96 to 101 atoms): 5,002 to 7,903 s each on 4 vCPUs (AMD EPYC, Intel Xeon).", "r²SCAN+rVV10 relaxation in VASP, 6 runs (96 to 101 atoms): 255 to 495 s each on 16 vCPUs (AMD EPYC, Intel Xeon).", "r²SCAN response to a field in VASP, 4 runs (96 to 101 atoms): 1,109 to 1,574 s each on 16 vCPUs (AMD EPYC).", "r²SCAN+rVV10 force constants in VASP, 4 runs (96 to 101 atoms): 480 to 895 s each on 16 vCPUs (AMD EPYC, Intel Xeon).", "r²SCAN+rVV10 elastic constants in VASP, 6 runs (96 to 101 atoms): 816 to 1,598 s each on 16 vCPUs (AMD EPYC, Intel Xeon).", "HSE06 levels in VASP, 4 runs (96 to 101 atoms): 170 to 263 s each on 16 vCPUs (AMD EPYC).", "r²SCAN optical spectrum in VASP, 4 runs (96 to 101 atoms): 370 to 501 s each on 16 vCPUs (AMD EPYC, Intel Xeon)."]}